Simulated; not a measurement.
{"material": "amorphous Ta₅₄Nb₂₇Ge₁₉ oxide", "family": "optical oxide films and glasses", "design": {"base": "Ta", "second": "Nb", "second_percent": 27, "third": "Ge", "third_percent": 19, "fourth": null, "fourth_percent": 0}, "nominal_atomic_percent": {"Ge": 5.58, "Nb": 7.93, "O": 70.63, "Ta": 15.86}, "method": "One cell of this glass, which learned potentials quenched from the melt and DFT then relaxed. One cell's values scatter about the glass's. Springs kept the hot anions from pairing. So fast a quench leaves more disorder than a real glass has, and the composition may really crystallise or unmix. VASP then calculated the cells in r²SCAN+rVV10 at one k-point, without spin. A cell counts as relaxed if no force is over 0.15 eV/Å. A learned potential proposes how the ions follow a strain or a field, and directions in which it slides are pinned. That can leave one cell's modulus a fifth too high. The moduli are Voigt's averages, an upper bound. Neighbours are counted within 1.32 times the cation's usual distance to its three nearest anions, and their means are over the cations. The mean bond length averages each kind of bond's median. The formation energy is from the elements' crystals and molecules, whose runs had their own cutoff and k-meshes, with no correction. The electrons' responses are plain r²SCAN's. The spectrum is of independent electrons on a finer mesh, with the empty bands raised by HSE06's shift. Tauc's line is fitted where α is 30,000 to 200,000 per cm, and no gap is given where it ends well below the cells' lowest transitions. The index is at 633 nm, from ε∞ in a finite field, with that spectrum's dispersion.", "check_against_measurements": {"summary": "Against measurements on dense films and bulk glasses of oxides and oxynitrides, this method's mean error, and its root-mean-square error in a change, were: density 1% low and 5% (45 cases); Young's modulus 18% low and 21% (29 cases); index 1% high and 3% (34 cases); dielectric constant κ 3% low and 37% (76 cases); Tauc gap 13% low and 23% (31 cases, and 1 with no value). Over amorphous materials of all sorts, they were 1% high and 2% for 50 bond lengths, and 1% high and 13% for 53 coordination numbers. No formation energy or thermal conductivity was compared.", "properties": {"density": {"bar": "met", "least_change_taken_as_resolved": "12%"}, "Young's modulus": {"bar": "missed, with an error in a change of 21% (23% among films), against a bar of 11% and 64% for predicting no change", "least_change_taken_as_resolved": "26%"}, "refractive index": {"bar": "missed, with an error in a change of 4.1% among films, against a bar of 3.5% and 19% for predicting no change", "least_change_taken_as_resolved": "7%"}, "dielectric constant κ": {"bar": "missed, with an error in a change of 37% (45% among films), against a bar of 15% and 90% for predicting no change", "least_change_taken_as_resolved": "57%"}, "Tauc gap": {"bar": "missed, with an error in a change of 23%, against a bar of 9% and 39% for predicting no change", "least_change_taken_as_resolved": "26%"}, "mean bond length": {"bar": "missed, with an error in a change of 2.7% among films, against a bar of 2% and 22% for predicting no change", "least_change_taken_as_resolved": "4%"}, "mean coordination number": {"bar": "missed, with an error in a change of 13% (15% among films), against a bar of 10% and 69% for predicting no change", "least_change_taken_as_resolved": "17%"}}}, "atoms_in_the_cell": {"Ge": 6, "Nb": 8, "O": 72, "Ta": 16}, "density_g_per_cm3": 6.197, "youngs_modulus_gpa": 79.343, "mean_coordination": 5.3, "mean_bond_length_angstrom": 1.933, "formation_energy_ev_per_atom": -2.746, "static_dielectric_constant": 16.346, "refractive_index": 2.081, "tauc_gap_ev": 4.408, "bulk_modulus_gpa": 56.235, "shear_modulus_gpa": 31.365, "electronic_dielectric_constant": 4.148, "hse06_gap_between_levels_at_gamma_ev": 4.419, "failures": [], "structure_from_the_learned_potential": {"cubic_cell_side_angstrom": 11.272, "positions_angstrom": {"Ge": [[6.101, 9.997, 8.576], [3.905, 10.759, 10.432], [9.535, 5.389, 9.932], [8.909, 7.664, 0.407], [2.449, 7.27, 7.129], [9.49, 10.223, 1.872]], "Nb": [[8.082, 1.497, 0.194], [0.9, 4.906, 2.51], [0.008, 7.76, 4.802], [2.353, 7.889, 1.022], [5.956, 4.361, 9.401], [0.866, 0.226, 5.161], [5.383, 3.457, 5.935], [0.076, 2.577, 10.98]], "O": [[3.676, 3.32, 6.974], [0.378, 9.99, 9.893], [5.906, 5.378, 7.787], [10.793, 6.286, 9.126], [4.244, 7.769, 0.814], [9.35, 8.467, 1.872], [1.764, 8.301, 8.336], [2.945, 11.197, 9.01], [9.348, 5.971, 0.31], [7.828, 10.058, 8.237], [5.373, 8.898, 7.483], [9.349, 10.832, 5.982], [6.306, 1.68, 0.967], [5.849, 0.457, 8.494], [4.159, 3.365, 1.34], [8.116, 5.532, 3.414], [9.135, 2.374, 7.549], [7.15, 7.683, 0.34], [3.789, 7.519, 6.093], [7.244, 1.124, 6.285], [1.377, 3.644, 0.825], [10.031, 1.734, 0.638], [9.63, 8.413, 10.313], [0.827, 3.804, 7.329], [7.955, 5.288, 9.164], [10.265, 3.827, 10.148], [8.243, 11.047, 0.937], [2.805, 9.996, 0.279], [6.267, 0.174, 3.747], [7.124, 4.381, 5.67], [9.192, 10.62, 3.505], [4.451, 9.869, 4.837], [0.797, 10.93, 7.077], [11.086, 10.553, 1.229], [1.681, 4.108, 3.795], [7.101, 2.779, 9.891], [9.465, 5.013, 7.034], [6.738, 6.793, 5.706], [5.136, 6.154, 10.034], [1.853, 3.073, 9.746], [1.148, 7.696, 10.941], [6.539, 3.588, 3.391], [2.22, 6.18, 1.733], [8.537, 1.915, 3.916], [8.419, 0.832, 9.74], [0.871, 0.527, 3.254], [5.29, 9.744, 10.15], [8.11, 7.513, 7.609], [0.569, 9.53, 4.766], [2.718, 5.815, 8.132], [6.419, 4.676, 0.084], [3.417, 0.268, 2.547], [4.176, 1.141, 10.967], [5.519, 7.487, 3.824], [10.418, 4.083, 2.292], [10.439, 8.832, 7.718], [9.946, 3.898, 4.822], [1.789, 9.096, 2.344], [7.16, 9.494, 5.53], [4.733, 4.885, 4.926], [6.157, 3.009, 7.763], [1.057, 6.892, 6.086], [0.142, 6.57, 3.357], [8.136, 3.234, 1.407], [5.607, 5.563, 2.141], [11.256, 1.779, 5.689], [2.663, 0.536, 5.216], [0.051, 1.442, 9.406], [1.681, 1.221, 0.403], [4.154, 3.657, 9.76], [9.55, 7.912, 5.345], [4.848, 2.028, 4.916]], "Ta": [[2.479, 4.004, 8.169], [8.801, 9.212, 6.782], [4.38, 0.314, 4.123], [3.13, 2.65, 11.244], [7.954, 0.294, 4.696], [10.367, 3.342, 6.55], [1.594, 10.973, 1.721], [6.121, 3.473, 1.589], [7.409, 1.558, 8.215], [5.655, 6.594, 0.47], [11.271, 8.142, 9.276], [5.468, 8.425, 5.563], [8.831, 3.751, 3.269], [7.718, 5.783, 7.147], [1.077, 11.259, 8.832], [6.281, 5.733, 4.068]]}}, "structure_relaxed_by_dft": {"cubic_cell_side_angstrom": 11.188, "positions_angstrom": {"Ge": [[6.11, 9.885, 8.539], [3.887, 10.596, 10.393], [9.537, 5.37, 9.874], [8.877, 7.64, 0.429], [2.44, 7.04, 7.018], [9.308, 10.146, 1.896]], "Nb": [[7.849, 1.419, 0.255], [0.911, 4.861, 2.41], [0.001, 7.73, 4.667], [2.35, 7.813, 1.079], [5.808, 4.502, 9.382], [0.831, 0.257, 5.126], [5.55, 3.216, 5.709], [11.04, 2.472, 11.161]], "O": [[3.756, 3.027, 6.706], [0.574, 10.038, 9.76], [5.906, 5.611, 7.895], [10.727, 6.337, 9.059], [4.262, 7.851, 1.006], [9.195, 8.384, 1.969], [1.806, 8.039, 8.27], [3.036, 10.878, 8.897], [9.345, 5.956, 0.343], [7.841, 9.765, 8.383], [5.345, 8.739, 7.513], [9.08, 10.976, 6.129], [6.152, 1.647, 1.14], [5.921, 0.404, 8.14], [4.133, 3.372, 1.185], [8.127, 5.493, 3.291], [8.992, 2.385, 7.456], [7.117, 7.62, 0.274], [3.782, 7.383, 6.001], [6.903, 1.594, 5.993], [1.429, 3.652, 0.542], [9.716, 1.564, 0.866], [9.666, 8.476, 10.334], [0.819, 3.52, 7.222], [7.941, 5.163, 9.121], [10.182, 3.784, 10.162], [7.995, 10.842, 0.948], [2.748, 9.858, 0.316], [6.208, 0.115, 3.72], [7.22, 4.414, 5.66], [9.088, 10.573, 3.547], [4.383, 9.815, 4.908], [0.83, 0.075, 7.136], [10.899, 10.411, 1.207], [1.712, 4.013, 3.65], [6.792, 2.743, 9.878], [9.506, 4.982, 7.007], [6.757, 6.795, 5.733], [4.864, 6.157, 10.115], [2.099, 2.238, 9.241], [1.174, 7.663, 10.889], [6.573, 3.563, 3.443], [2.294, 6.048, 1.669], [8.522, 1.923, 3.829], [8.201, 0.868, 9.672], [0.827, 0.511, 3.204], [5.4, 9.761, 10.165], [8.264, 7.426, 7.572], [0.568, 9.518, 4.836], [2.717, 5.496, 7.83], [6.357, 4.737, 0.112], [3.332, 0.14, 2.462], [4.108, 1.073, 10.924], [5.61, 7.501, 3.811], [10.446, 3.81, 2.033], [10.467, 8.942, 7.653], [9.99, 4.014, 4.665], [1.631, 8.938, 2.397], [7.093, 9.529, 5.601], [4.864, 4.797, 4.925], [6.042, 3.194, 7.713], [1.04, 6.833, 5.916], [0.11, 6.457, 3.244], [7.996, 3.252, 1.309], [5.535, 5.521, 2.213], [10.961, 1.754, 5.438], [2.631, 0.583, 5.144], [10.968, 1.398, 9.656], [1.571, 1.197, 0.429], [3.945, 3.722, 9.59], [9.502, 7.941, 5.282], [4.676, 2.093, 4.478]], "Ta": [[2.589, 3.652, 7.926], [8.783, 9.188, 6.825], [4.285, 0.289, 4.027], [3.048, 2.602, 11.066], [7.834, 0.33, 4.705], [10.282, 3.319, 6.421], [1.5, 10.824, 1.691], [6.044, 3.501, 1.63], [7.282, 1.741, 8.18], [5.592, 6.609, 0.58], [0.099, 8.21, 9.238], [5.423, 8.381, 5.57], [8.85, 3.695, 3.169], [7.728, 5.736, 7.141], [1.218, 0.325, 8.88], [6.356, 5.731, 4.097]]}}, "run_times": ["melt and quench on the learned potential PET-MAD-S 1.6 (with VASP's single points, to correct its pressure), 6 runs (99 to 102 atoms): 5,287 to 7,242 s each on 4 vCPUs (AMD EPYC, Intel Xeon).", "r²SCAN+rVV10 relaxation in VASP, 6 runs (99 to 102 atoms): 1,260 to 2,923 s each on 16 vCPUs (AMD EPYC, Intel Xeon).", "r²SCAN response to a field in VASP, 4 runs (99 to 102 atoms): 1,700 to 4,323 s each on 16 vCPUs (AMD EPYC, Intel Xeon).", "r²SCAN+rVV10 force constants in VASP, 4 runs (99 to 102 atoms): 897 to 1,540 s each on 16 vCPUs (AMD EPYC, Intel Xeon).", "r²SCAN+rVV10 elastic constants in VASP, 6 runs (99 to 102 atoms): 1,774 to 3,411 s each on 16 vCPUs (AMD EPYC, Intel Xeon).", "HSE06 levels in VASP, 4 runs (99 to 102 atoms): 260 to 507 s each on 16 vCPUs (AMD EPYC, Intel Xeon).", "r²SCAN optical spectrum in VASP, 4 runs (99 to 102 atoms): 725 to 919 s each on 16 vCPUs (AMD EPYC, Intel Xeon)."]}